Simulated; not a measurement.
{"formula": "PbFeO(BO3)", "space_group": "Pnma", "property": "relaxed structure and ground state", "method": {"name": "MS2", "program": "VASP 6.6.1", "in_general": "The crystal is relaxed with density functional theory in VASP, a plane-wave PAW code, using MS2, a meta-GGA functional, with spin. DFT starts from a learned potential's guess (PET-MAD or PET-OMat) where that lies near the starting structure, and from the starting structure too where the guess goes far. A few collinear magnetic orders are tried wherever a moment survives, and the relaxation keeps the starting symmetry unless such an order lowers it. All this is at 0 K, for perfectly ordered crystals, without zero-point energy, spin–orbit coupling, a Hubbard U or long-range dispersion forces. VASP gives the energies, forces and stresses, and our own optimiser moves the atoms and the cell, with the stress corrected for the finite cutoff. In our tests, runs on one structure settled in states up to 0.17 eV per atom apart, and volumes were up to 8% too small.", "caveats": ["Spin–orbit coupling, which is left out, may narrow this gap. In our tests on 186 insulators with lead, pooled over methods from PBE and r²SCAN to hybrids and G₀W₀, it took 0.3 eV off the gap in the median, and up to 1.4."]}, "values": {"volume_Å3_per_atom": 11.47, "density_g_per_cm3": 6.99, "formation_energy_eV_per_atom": -1.81, "band_gap_eV": 1.6, "least_direct_gap_eV": 1.82, "magnetic_order": "antiferromagnetic", "net_spin_moment_μB_per_formula_unit": 0.0, "largest_atomic_spin_moment_μB": 0.83}, "structure": {"cell": {"a": 6.827, "b": 5.851, "c": 8.039}, "sites": [["Pb", "4c", 0.0529, 0.25, 0.3663], ["Fe", "4a", 0, 0, 0], ["B", "4c", 0.2742, 0.25, 0.7612], ["O", "4c", 0.1691, 0.25, 0.9081], ["O", "4c", 0.3955, 0.25, 0.3842], ["O", "8d", 0.173, 0.5448, 0.1903]], "relaxed_in": "MS2", "starting_structure": "a measured one from the Crystallography Open Database", "before_relaxation": {"space_group": "Pnma", "cell": {"a": 7.009, "b": 5.941, "c": 8.334}, "sites": [["Pb", "4c", 0.0562, 0.25, 0.357], ["Fe", "4a", 0, 0, 0], ["B", "4c", 0.28, 0.25, 0.7657], ["O", "4c", 0.182, 0.25, 0.9106], ["O", "4c", 0.3929, 0.25, 0.3845], ["O", "8d", 0.1697, 0.5494, 0.195]]}}, "measured": ["Measured at an unlisted temperature: a = 7.009 Å, b = 5.941 Å and c = 8.334 Å (Park et al., Chemistry of Materials, 2003; COD 4000265). The relaxed volume is 7.5% smaller. In the measured cell, the relaxed fractional coordinates put every atom within 0.10 Å of its measured place."], "notes_on_the_results": {"notes": ["Relaxed PbFeO(BO₃): space group Pnma, 28 atoms in the primitive cell, 11.47 Å³ per atom, 6.99 g/cm³", "Neighbours: Pb has 4 O (1 at 2.28, 1 at 2.34 and 2 at 2.38 Å) [PbO₄, all to one side, with angles of 69, 72, 93 and 122°]. Fe has 6 O (2 at 1.87, 2 at 1.95 and 2 at 2.00 Å) [FeO₆ octahedron, angles 80 to 100°]. B has 3 O at 1.38 Å. O1 has 1 B at 1.38 Å and 2 Fe at 2.00 Å. O2 has 2 Fe at 1.87 Å (103° apart) and 2 Pb at 2.28 and 2.34 Å. O3 has 1 B at 1.38 Å, 1 Fe at 1.95 Å (B–O–Fe 127°) and 1 Pb at 2.38 Å. The shortest Fe–Fe distance is 2.93 Å, Pb–Fe 3.31 Å and Pb–Pb 3.70 Å.", "Formation energy: −1.810 eV per atom, from fcc Pb (space group Fm-3m), ferromagnetic bcc Fe (space group Im-3m), α-rhombohedral B (space group R-3m) and O₂ molecules.", "Magnetism: antiferromagnetic, with no net moment. Spins are opposed in all of the Fe–Fe pairs at 2.93 Å. The spins form alternating (010) layers, 2.9 Å apart. The moments within atomic spheres, whose radii are about 0.4 of each atom's shortest bond and so grow with it, are Fe ±0.83 μB.", "This is the lowest state found from 22 collinear starts. On one structure from earlier in the search, far from the final one, rougher runs with fewer k-points give the states these energies in meV per Fe, by the share of Fe–Fe pairs that are opposed: this order (all at 2.89 Å and none at 5.28 Å), −485; all at 2.89 Å and all at 5.28 Å (2.4 μB on Fe), −478; half at 2.89 Å and all at 5.28 Å (2.4 μB on Fe), −468; half at 2.89 Å and none at 5.28 Å (2.4 μB on Fe), −466; parallel (3.7 μB on Fe), 0. With each relaxed and with the full k-points, this state lies 881 meV per Fe below parallel spins. The list leaves out further states, from −42 up.", "Band gap (MS2): 1.60 eV, indirect, from the zone-boundary point k = (0, 0.5, 0) to Γ. The least direct gap is 1.82 eV, at a point near k = (0.4, 0.12, 0.21). Spin–orbit coupling, which is left out, may narrow this gap. In our tests on 186 insulators with lead, pooled over methods from PBE and r²SCAN to hybrids and G₀W₀, it took 0.3 eV off the gap in the median, and up to 1.4. Here k is in the reciprocal axes of the conventional cell."]}, "run_times": {"this_calculation": ["The learned potential PET-OMat, first guess at the structure, which DFT may not use (28 atoms): 12 s on 4 vCPUs (Intel Xeon).", "VASP, MS2 single point, 29 runs: from 7.8 min (28 atoms, 24 k-points, spin-polarised, light settings) to 2.2 h (28 atoms, 64 k-points, spin-polarised) on 16 vCPUs, summing to 19 h.", "VASP, MS2 single point, 2 runs (28 atoms, 24 k-points, light settings): 14 min and 95 min (spin-polarised) on 4 vCPUs.", "The learned potential PET-OMat, finite-difference Hessian to precondition DFT's relaxation, 11 runs (28 atoms): 8 to 17 s each on 4 vCPUs, summing to 1.9 min.", "VASP, MS2 relaxation, 8 runs (28 atoms): from 14 min (36 k-points, 4 steps) to 2.4 h (36 k-points, spin-polarised, 11 steps) on 16 vCPUs, summing to 8.3 h.", "VASP, MS2 relaxation, 3 runs (28 atoms, 36 k-points, spin-polarised): from 20 min (3 steps) to 89 min (11 steps) on 32 vCPUs (AMD EPYC), summing to 3.1 h.", "VASP, MS2 single point with band energies (28 atoms, 72 k-points, bands at 198 k-points, spin-polarised): 60 min on 32 vCPUs (AMD EPYC).", "Together these used 577 vCPU-hours."]}}